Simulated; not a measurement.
{"formula": "Zr5P2S4", "space_group": "R-3m", "property": "electric field gradients and quadrupole couplings", "method": {"name": "r²SCAN+rVV10", "program": "dft", "known_error": "In our tests on 74 crystals, 83 quadrupole couplings of various elements lay typically 10% from the measured ones, and within 25% four times in five, though small ones can be far off."}, "notes": ["The gradients are for atoms at rest. Vzz is the tensor's principal value of largest size. A coupling is the size of eQVzz/h, for the isotope's tabulated quadrupole moment Q (Stone, IAEA, INDC(NDS)-0833, 2021). A site's number counts its element's sites in the structure's order."], "caution": "Some of these results are doubtful; see the notes after them.", "structure": {"cell": {"a": 3.619, "c": 56.271}, "sites": [["Zr", "3a", 0, 0, 0], ["Zr", "6c", 0, 0, 0.0608], ["Zr", "6c", 0, 0, 0.4479], ["P", "6c", 0, 0, 0.2466], ["S", "6c", 0, 0, 0.1407], ["S", "6c", 0, 0, 0.3625]], "relaxed_in": "r²SCAN+rVV10", "starting_structure": "a guess, made by putting other elements into another crystal's structure, and relaxing or resizing it with learned potentials"}, "values": {"sites": {"Zr1": {"Vzz_1e21_V_per_m2": -3.47, "asymmetry": 0.0, "isotope": "91Zr", "quadrupole_coupling_size_MHz": 14.7, "highest_NQR_line_MHz": 4.42}, "Zr2": {"Vzz_1e21_V_per_m2": -1.47, "asymmetry": 0.0, "isotope": "91Zr", "quadrupole_coupling_size_MHz": 6.25, "highest_NQR_line_MHz": 1.88}, "Zr3": {"Vzz_1e21_V_per_m2": -0.45, "asymmetry": 0.0, "isotope": "91Zr", "quadrupole_coupling_size_MHz": 1.92, "highest_NQR_line_MHz": 0.575}, "P": {"Vzz_1e21_V_per_m2": -0.07, "asymmetry": 0.0}, "S1": {"Vzz_1e21_V_per_m2": 0.2, "asymmetry": 0.0, "Vzz_axis": "along c", "isotope": "33S", "quadrupole_coupling_size_MHz": 0.333, "highest_NQR_line_MHz": 0.166}, "S2": {"Vzz_1e21_V_per_m2": 1.46, "asymmetry": 0.0, "Vzz_axis": "along c", "isotope": "33S", "quadrupole_coupling_size_MHz": 2.44, "highest_NQR_line_MHz": 1.22}}}, "ground_state": {"method": "r²SCAN+rVV10", "program": "dft", "energy_above_hull_meV_per_atom": 84, "magnetic_order": "none"}, "notes_on_the_results": {"notes": ["At S1, a coarser mesh of k-points changes the gradient by 7%.", "By Löwdin's projections, S1's p orbital along the axis of Vzz holds 1.54 electrons, and the two across it 1.51 each on average; S2's p orbital along the axis of Vzz holds 1.54 electrons, and the two across it 1.56 each on average. These counts move charge from anions to cations, so they compare only between sites with like neighbours, and to about 0.03 electron. In our tests an imbalance of under 0.2 electron followed the gradient poorly.", "At Zr1, Zr2, Zr3 and P, a coarser mesh of k-points may change the gradient by up to a quarter, or by 0.04 × 10²¹ V/m² where it is small."]}, "run_times": {"this_property": ["r²SCAN+rVV10 single point with electric field gradients, 2 runs (11 atoms): 5 s (484 k-points) and 23 s (1,323 k-points) on 16 vCPUs (AMD EPYC).", "r²SCAN+rVV10 single point (11 atoms, 484 k-points): 11 s on 16 vCPUs (Intel Xeon).", "Together these used 10 vCPU-minutes."]}}